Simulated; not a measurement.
{"material": "amorphous Hf₀.₉Y₀.₁O₁.₉₅ on monolayer WS₂", "family": "amorphous insulators on monolayer channels", "design": {"channel": "WS2", "host": "Hf", "guest": "Y", "share": 0.1, "nitrogen": 0}, "what": "one cell of amorphous Hf₀.₉Y₀.₁O₁.₉₅", "formula": "Hf32Y4O70", "method": "Quenched from the melt with the learned potential PET-MAD, which also gave the vibrations, and relaxed with its cell in r²SCAN (our DFT code). The gap with vibrations is from one snapshot, so its difference from the gap at rest is noisy. A gap is at Γ. It passes over one filled level for every 20 anions, and up to as many empty ones that are spread over fewer than ten atoms. The optical permittivity is from r²SCAN in VASP.", "check_against_measurements": {"summary": "This method failed its check, against 20 barriers for holes by photoemission on MoS₂ and WS₂ of one or more layers. A change of insulator was 1.31 eV off (root mean square), where 0.5 was allowed and predicting no change gives 1.28. The values were 1.0 eV off, and the worst, one each of TiO₂ and ZnO, 2.5 eV. Three changes of channel on silica were 0.95 eV off, against 0.57. Six conduction edges by internal photoemission were from 0.4 eV too low to 1.4 eV too high. These figures are from before hydrogen was tethered to the anions in the melt. The channel's gap, which the barrier for electrons subtracts, is unchecked, as are the density, the permittivity and the bonds.", "properties": {}}, "caveats": ["By our own rule, a cell is partly crystallised if its cations' strongest Bragg peak is over half a perfect crystal's. Glassy ones have 0.15 to 0.4 of it, and some lie between.", "The hybrid's gaps of these glasses can miss those of real films by about 2 eV either way. Silica's is 9.9 eV against a measured 8.9 (Afanas'ev and Stesmans, 2000)."], "quench_ps": 14.4, "partly_crystallised": false, "density_g_cm3": 9.005, "optical_permittivity_zz": 4.305, "gap_ev": {"r2scan": 4.566, "hse06": 5.646, "dielectric_dependent_pbe0": 6.238, "dielectric_dependent_pbe0_with_vibrations": 5.957}, "cations": {"Hf": {"anions_around": 6.656, "median_bond_angstrom": 2.126}, "Y": {"anions_around": 7.5, "median_bond_angstrom": 2.331}}, "largest_force_left_ev_angstrom": 0.049, "structure_from_learned_potential": {"lattice_angstrom": [[10.981, 0.0, 0.0], [0.0, 10.981, 0.0], [0.0, 0.0, 10.981]], "sites_fractional": [["Hf", 0.8766, 0.8963, 0.7308], ["Hf", 0.3481, 0.3747, 0.863], ["Hf", 0.4927, 0.8981, 0.3677], ["O", 0.0977, 0.09, 0.9115], ["O", 0.6429, 0.5036, 0.2802], ["Y", 0.142, 0.8619, 0.0574], ["O", 0.4344, 0.4464, 0.717], ["Hf", 0.4123, 0.1014, 0.6157], ["O", 0.5832, 0.9677, 0.5367], ["O", 0.321, 0.2396, 0.7055], ["O", 0.7434, 0.2624, 0.7861], ["O", 0.0459, 0.6813, 0.0235], ["O", 0.625, 0.6504, 0.7006], ["Y", 0.6245, 0.6148, 0.9007], ["O", 0.5266, 0.6202, 0.0738], ["O", 0.6164, 0.1211, 0.946], ["O", 0.5383, 0.4258, 0.5222], ["O", 0.7838, 0.4137, 0.5963], ["O", 0.0756, 0.0664, 0.1256], ["Hf", 0.0, 0.7177, 0.3298], ["O", 0.2006, 0.4325, 0.6479], ["Hf", 0.8725, 0.5624, 0.0771], ["O", 0.721, 0.4616, 0.0448], ["O", 0.3575, 0.5787, 0.4901], ["O", 0.195, 0.4491, 0.4107], ["Y", 0.4643, 0.0835, 0.0951], ["Hf", 0.4343, 0.7752, 0.0869], ["Hf", 0.2731, 0.0985, 0.3492], ["O", 0.1673, 0.3103, 0.8808], ["Hf", 0.5379, 0.5816, 0.4199], ["Hf", 0.6955, 0.1822, 0.2706], ["O", 0.3331, 0.9283, 0.0141], ["O", 0.552, 0.3835, 0.8965], ["O", 0.2188, 0.5484, 0.8775], ["O", 0.8984, 0.7239, 0.7848], ["O", 0.6783, 0.8569, 0.3236], ["Hf", 0.2805, 0.6166, 0.3201], ["O", 0.6812, 0.8902, 0.7716], ["O", 0.3496, 0.4397, 0.0423], ["Hf", 0.1877, 0.8719, 0.5745], ["Hf", 0.0041, 0.0129, 0.2987], ["O", 0.7644, 0.7042, 0.0127], ["O", 0.8466, 0.0201, 0.8669], ["O", 0.7957, 0.7989, 0.5876], ["Hf", 0.5208, 0.4526, 0.1442], ["Hf", 0.7617, 0.9321, 0.4705], ["O", 0.8551, 0.686, 0.2227], ["Hf", 0.923, 0.0944, 0.0092], ["O", 0.0997, 0.1888, 0.322], ["O", 0.2489, 0.0196, 0.6976], ["Hf", 0.3334, 0.8878, 0.8294], ["O", 0.3558, 0.9764, 0.4837], ["O", 0.8731, 0.9505, 0.1299], ["O", 0.9445, 0.5976, 0.4678], ["O", 0.0339, 0.9313, 0.6499], ["Hf", 0.8063, 0.6124, 0.6413], ["Hf", 0.66, 0.0732, 0.7761], ["O", 0.5667, 0.2025, 0.658], ["O", 0.4608, 0.7646, 0.8907], ["O", 0.5804, 0.2726, 0.141], ["O", 0.1653, 0.7188, 0.4342], ["O", 0.9204, 0.8696, 0.3942], ["O", 0.7213, 0.2992, 0.3985], ["Hf", 0.801, 0.4662, 0.3877], ["O", 0.8973, 0.2689, 0.9492], ["Hf", 0.6133, 0.3838, 0.6961], ["Hf", 0.5456, 0.8138, 0.6617], ["O", 0.3097, 0.1818, 0.1878], ["O", 0.1672, 0.8167, 0.8629], ["O", 0.7967, 0.1789, 0.1211], ["O", 0.4797, 0.9989, 0.7603], ["O", 0.9944, 0.2471, 0.6917], ["Hf", 0.1101, 0.5569, 0.5583], ["O", 0.359, 0.9594, 0.2507], ["Hf", 0.3477, 0.3976, 0.5504], ["Hf", 0.909, 0.3807, 0.7995], ["O", 0.9548, 0.3569, 0.4387], ["Hf", 0.7462, 0.8267, 0.1511], ["O", 0.9033, 0.4478, 0.2276], ["Hf", 0.1483, 0.1759, 0.7574], ["O", 0.1354, 0.9906, 0.4276], ["O", 0.5771, 0.8892, 0.1065], ["O", 0.4094, 0.4875, 0.2814], ["Hf", 0.0684, 0.3724, 0.2998], ["O", 0.3492, 0.2187, 0.47], ["O", 0.1345, 0.7044, 0.659], ["Hf", 0.1804, 0.5315, 0.0534], ["O", 0.8365, 0.0869, 0.3724], ["O", 0.9767, 0.496, 0.9346], ["O", 0.1243, 0.3605, 0.1188], ["O", 0.7586, 0.4976, 0.7981], ["O", 0.1098, 0.5719, 0.2404], ["O", 0.7981, 0.046, 0.6241], ["O", 0.4371, 0.7295, 0.2867], ["Hf", 0.1949, 0.2064, 0.0454], ["O", 0.9826, 0.5258, 0.6961], ["O", 0.3565, 0.8083, 0.6644], ["Hf", 0.0683, 0.6532, 0.8308], ["O", 0.2719, 0.6855, 0.1211], ["O", 0.5301, 0.7544, 0.4911], ["O", 0.562, 0.0701, 0.297], ["Y", 0.853, 0.2249, 0.5444], ["O", 0.7139, 0.6011, 0.4768], ["O", 0.0832, 0.8518, 0.2386], ["Hf", 0.7012, 0.284, 0.9802], ["O", 0.3548, 0.1988, 0.9551]]}, "structure_after_r2scan": {"lattice_angstrom": [[10.977, 0.042, 0.109], [0.042, 10.801, 0.163], [0.109, 0.163, 11.183]], "sites_fractional": [["Hf", 0.8743, 0.897, 0.7265], ["Hf", 0.3464, 0.3793, 0.8654], ["Hf", 0.497, 0.8985, 0.3685], ["O", 0.0973, 0.0797, 0.9138], ["O", 0.6451, 0.5088, 0.281], ["Y", 0.1289, 0.8661, 0.051], ["O", 0.4288, 0.4463, 0.7153], ["Hf", 0.4135, 0.1006, 0.6156], ["O", 0.5848, 0.9678, 0.5339], ["O", 0.3223, 0.2365, 0.7065], ["O", 0.7406, 0.2599, 0.7867], ["O", 0.0473, 0.6708, 0.0245], ["O", 0.6224, 0.6475, 0.7001], ["Y", 0.6278, 0.6192, 0.9015], ["O", 0.534, 0.6287, 0.0787], ["O", 0.6085, 0.1209, 0.9435], ["O", 0.5371, 0.4248, 0.5243], ["O", 0.7827, 0.4127, 0.5957], ["O", 0.0636, 0.0783, 0.1282], ["Hf", 0.0011, 0.7189, 0.3278], ["O", 0.1957, 0.4267, 0.6484], ["Hf", 0.874, 0.5572, 0.0746], ["O", 0.7179, 0.4599, 0.0445], ["O", 0.3568, 0.5796, 0.4905], ["O", 0.196, 0.4493, 0.4149], ["Y", 0.4636, 0.0895, 0.0968], ["Hf", 0.435, 0.7833, 0.09], ["Hf", 0.2794, 0.1009, 0.352], ["O", 0.1654, 0.3052, 0.8815], ["Hf", 0.5386, 0.583, 0.4209], ["Hf", 0.6956, 0.187, 0.2693], ["O", 0.326, 0.9326, 0.0144], ["O", 0.552, 0.3862, 0.8889], ["O", 0.2165, 0.5405, 0.8825], ["O", 0.8978, 0.7224, 0.7834], ["O", 0.6836, 0.8592, 0.3229], ["Hf", 0.2822, 0.6198, 0.3253], ["O", 0.6797, 0.8857, 0.7701], ["O", 0.3614, 0.4486, 0.0404], ["Hf", 0.191, 0.8683, 0.5772], ["Hf", 0.0127, 0.0171, 0.3033], ["O", 0.7672, 0.7025, 0.0144], ["O", 0.8441, 0.0218, 0.8587], ["O", 0.7959, 0.7992, 0.5863], ["Hf", 0.5233, 0.4587, 0.1502], ["Hf", 0.7632, 0.9346, 0.4669], ["O", 0.8579, 0.6818, 0.224], ["Hf", 0.9177, 0.0892, 0.0032], ["O", 0.1061, 0.1908, 0.3249], ["O", 0.248, 0.0167, 0.6979], ["Hf", 0.3319, 0.8855, 0.8328], ["O", 0.3589, 0.9741, 0.4859], ["O", 0.8812, 0.9307, 0.1066], ["O", 0.9438, 0.5991, 0.4665], ["O", 0.0348, 0.9281, 0.6472], ["Hf", 0.8039, 0.6116, 0.6381], ["Hf", 0.6575, 0.0729, 0.7786], ["O", 0.5668, 0.202, 0.6593], ["O", 0.4587, 0.7646, 0.8995], ["O", 0.5778, 0.2748, 0.1402], ["O", 0.1631, 0.7201, 0.4354], ["O", 0.9243, 0.8703, 0.3944], ["O", 0.7259, 0.3016, 0.3959], ["Hf", 0.8033, 0.471, 0.3846], ["O", 0.8896, 0.2689, 0.95], ["Hf", 0.6098, 0.3856, 0.6975], ["Hf", 0.545, 0.8147, 0.6586], ["O", 0.3049, 0.183, 0.1869], ["O", 0.1667, 0.8094, 0.8649], ["O", 0.785, 0.1621, 0.1156], ["O", 0.4793, 0.995, 0.7583], ["O", 0.9933, 0.2421, 0.6937], ["Hf", 0.1072, 0.555, 0.5588], ["O", 0.3651, 0.9619, 0.2535], ["Hf", 0.3469, 0.3964, 0.5531], ["Hf", 0.9036, 0.3776, 0.7962], ["O", 0.9581, 0.3605, 0.4371], ["Hf", 0.7463, 0.8218, 0.1495], ["O", 0.9066, 0.4436, 0.2254], ["Hf", 0.1487, 0.1751, 0.7598], ["O", 0.1413, 0.9891, 0.4277], ["O", 0.5783, 0.8958, 0.1094], ["O", 0.4085, 0.486, 0.2844], ["Hf", 0.0734, 0.3766, 0.3007], ["O", 0.351, 0.2197, 0.4717], ["O", 0.1376, 0.6985, 0.661], ["Hf", 0.1949, 0.5396, 0.0607], ["O", 0.8408, 0.0897, 0.3665], ["O", 0.9617, 0.4975, 0.9235], ["O", 0.1298, 0.3674, 0.1184], ["O", 0.7546, 0.4954, 0.7943], ["O", 0.1155, 0.5727, 0.2446], ["O", 0.796, 0.0455, 0.618], ["O", 0.4413, 0.7299, 0.2898], ["Hf", 0.1901, 0.2065, 0.0471], ["O", 0.9786, 0.5237, 0.6926], ["O", 0.3581, 0.8042, 0.6723], ["Hf", 0.0652, 0.6468, 0.8309], ["O", 0.2738, 0.694, 0.1269], ["O", 0.5281, 0.7536, 0.4934], ["O", 0.5627, 0.0762, 0.3036], ["Y", 0.8548, 0.2274, 0.5437], ["O", 0.7128, 0.6025, 0.4759], ["O", 0.0882, 0.8561, 0.2365], ["Hf", 0.6951, 0.2832, 0.9773], ["O", 0.3537, 0.2028, 0.9595]]}, "run_times": ["r²SCAN and HSE06 on the channel in our DFT code, 2 runs (3 to 12 atoms): 22 to 28 s each on 16 vCPUs (AMD EPYC, Intel Xeon).", "melt, quench and vibrations of the glass with PET-MAD, 6 runs (106 atoms): 2,317 to 2,906 s each on 4 vCPUs (AMD EPYC).", "r²SCAN relaxation of the glass in our DFT code, 6 runs (106 atoms): 122 to 735 s each on 16 vCPUs (AMD EPYC, Intel Xeon).", "levels of the glass in our DFT code, once with HSE06 and twice with dielectric-dependent PBE0, 6 runs (106 atoms): 489 to 1,132 s each on 16 vCPUs (AMD EPYC, Intel Xeon).", "melt and quench of the film with PET-MAD, 16 runs (124 atoms): 1,619 to 2,189 s each on 4 vCPUs (AMD EPYC).", "relaxation of the sheet on the film with PET-MAD and D3, 16 runs (160 atoms): 513 to 667 s each on 4 vCPUs (AMD EPYC).", "r²SCAN+rVV10 relaxation of the stack in our DFT code, 16 runs (160 atoms): 81 to 304 s each on 16 vCPUs (AMD EPYC, Intel Xeon)."]}